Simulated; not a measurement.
{"formula": "LiPuO2(PO4)", "space_group": "P-1", "property": "Bader charges", "method": {"name": "r²SCAN+U (U = 1 eV on Pu), with Bader's analysis of the density", "program": "our DFT code", "known_error": "In our tests on over 100 crystals, our DFT code's and VASP's mean charges of an element differed by 0.01 e in the median, and by about 0.3 e at most, in perchlorates, where our DFT code's match a calculation with all the electrons."}, "notes": ["Sites are numbered by element in the order of the structure's list, and are given only where an element's atoms differ by 0.05 e or more.", "A Bader charge is not an oxidation state: in a salt it's usually smaller, and in an alloy it also counts how the atoms share the space.", "Our own script averages the atoms' charges, and gives any maximum of the density on a bond between two like atoms of a non-metal or metalloid to those atoms.", "The values leave out spin–orbit coupling.", "The remaining notes are on the crystal's structure and ground state.", "r²SCAN+U can choose the wrong magnetic order, or give one to a crystal that really has none."], "caution": "The crystal's structure or ground state is in some doubt; see the notes after the results.", "values": {"mean_charges_e": {"Li": 0.92, "Pu": 2.83, "P": 3.88, "O": -1.27}, "charges_of_unlike_sites_e": {"Pu1": 2.8, "Pu2": 2.85, "O1": -0.81, "O2": -0.79, "O3": -1.51, "O4": -1.51, "O5": -1.52, "O6": -1.49}, "mean_basin_volumes_Å3": {"Li": 3.3, "Pu": 14.8, "P": 2.8, "O": 16.1}}, "structure": {"cell": {"a": 4.926, "b": 5.061, "c": 9.973, "alpha": 90.07, "beta": 82.67, "gamma": 74.52}, "sites": [["Li", "2i", 0.0631, 0.5469, 0.2296], ["Pu", "1a", 0, 0, 0], ["Pu", "1h", 0.5, 0.5, 0.5], ["P", "2i", 0.4299, 0.9706, 0.2556], ["O", "2i", 0.1689, 0.5334, 0.5961], ["O", "2i", 0.2333, 0.6756, 0.0067], ["O", "2i", 0.2223, 0.1466, 0.1651], ["O", "2i", 0.2753, 0.1504, 0.8279], ["O", "2i", 0.3115, 0.734, 0.3129], ["O", "2i", 0.4538, 0.1505, 0.3736]], "relaxed_in": "r²SCAN+U (U = 1 eV on Pu)", "starting_structure": "a guess, made by putting other elements into another crystal's structure, and relaxing or resizing it with learned potentials"}, "ground_state": {"method": "r²SCAN+U", "program": "our DFT code", "energy_above_hull_meV_per_atom": 17, "magnetic_order": "ferromagnetic", "kind_of_order_is_decided_in_this_method": false}, "notes_on_the_results": {"notes": ["The remaining notes are on the crystal's structure and ground state.", "The ground state's moments on plutonium are the spins alone, without the orbital moments that spin–orbit coupling brings. The real moments on plutonium, and their order, may be quite different, or they may vanish.", "The magnetic order is undecided, since the lowest states are too close to rank with confidence.", "The gap depends on the order: in r²SCAN+U and on the same k-points, another state, with opposed spins and no net moment, has a gap that is 0.06 eV wider."]}, "run_times": {"this_property": ["Our DFT code, r²SCAN+U single point with Bader charges (18 atoms, 192 k-points, spin-polarised): 2.0 min on 16 vCPUs (Intel Xeon)."]}}